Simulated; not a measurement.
{"formula": "LaNi2Sb2", "space_group": "C2/m", "property": "optical response and colour of a metal", "method": {"name": "r²SCAN", "program": "dft", "known_error": "In our tests on 21 metals, its reflectance near 633 nm missed the measured one by 4 percentage points in the median, but by 19 to 28 in copper, TiN and AuAl₂, and in an earlier test by 38 in VN."}, "notes": ["The spectrum is that of independent particles, without local fields or spin–orbit coupling. The free electrons' damping isn't calculated, but taken as 0.1 eV. The transitions between bands are smeared by 0.1 eV, and their lifetimes, which would smooth peaks and dips, are left out.", "A reflectance is a flat surface's at normal incidence, and the colour is that of its mirror reflection in daylight. They and ε are means over polarisations. The film is free-standing and has that mean ε, and the sunlight is AM1.5G. The sphere is far smaller than the wavelength, and a value for a range is a mean over photon energy.", "r²SCAN misplaces the f levels of La, so the transitions from or to them are unreliable.", "The lowest plasmon is taken as the first energy at which ε₁ rises through zero with an ε₂ under 2, or under 5 if that zero is sharp. The strongest peak of energy loss can lie far higher. Over 8 eV ε₁ often grazes zero, so the plasmon can be many eV wide, and another zero could have counted. Its energy hasn't been tested against measurement."], "caution": "The crystal's structure or ground state is in some doubt; see the notes after the results.", "structure": {"cell": {"a": 6.208, "b": 6.331, "c": 5.982, "beta": 118.88}, "sites": [["La", "2a", 0, 0, 0], ["Ni", "4h", 0, 0.2092, 0.5], ["Sb", "4i", 0.3888, 0, 0.7162]], "relaxed_in": "r²SCAN", "starting_structure": "a calculated one from the Alexandria database"}, "values": {"unscreened_plasma_energy_of_free_electrons_eV": 3.99, "least_unscreened_plasma_energy_over_polarisations_eV": 3.55, "polarisation_of_plasmon_and_onset": "in the direction in which the crystal conducts best", "lowest_plasmon_eV": 14.87, "interband_onset_eV": null, "reflectance_percent": {"450 nm": 42, "550 nm": 45, "633 nm": 49, "650 nm": 50}, "permittivity_at_633_nm": {"ε1": 0.38, "ε2": 15}, "interband_ε2": {"0.5 eV": 30, "0.75 eV": 26, "1 eV": 25, "1.25 eV": 23, "1.5 eV": 20, "2 eV": 14, "3 eV": 10, "5 eV": 12}, "colour_CIELAB": {"L*": 73, "a*": 2, "b*": 4, "C*": 4}, "sunlight_absorbed_by_an_opaque_piece_percent": 48, "daylight_through_a_10_nm_film_percent": 32, "width_of_hyperbolic_range_eV": 0.0, "absorption_of_a_small_sphere_in_water_um2_per_um3": {"400 to 700 nm": 18, "700 to 1350 nm": 6.1}, "mean_interband_ε2_from_800_to_2500_nm": 25}, "ground_state": {"method": "r²SCAN", "program": "dft", "energy_above_hull_meV_per_atom": 31, "magnetic_order": "none"}, "notes_on_the_results": {"notes": ["The free electrons' plasma energy is 3.99 eV (4.4 nearly perpendicular to the ab plane, 4.0 at 5° from a and 3.5 along b). The plasmon is given for light polarised in the direction in which the crystal conducts best. That polarisation's ε₁ first rises through zero at 2.21 eV, but with an ε₂ of 9.8 that is too damped to count as a plasmon. The lowest zero that is sharp, or has little loss, is the plasmon at 14.87 eV.", "Up to 8 eV, the mean ε₂ of the transitions between bands has a local peak of 12 at 5.0 eV. For light polarised in the direction in which the crystal conducts best, the ε₂ of the transitions between bands is already over 1 at 0.3 eV, the lowest energy that is looked at, so no onset is given. A clear window, in which it stays under 1 just above the plasmon, is looked for only where the plasmon lies under 5 eV.", "At 633 nm, by axis, ε is −3.7 + 12i at 17° from c, 1.8 + 15i along b and 3.1 + 17i at 12° from a. Depending on the polarisation, the reflectance runs from 47 to 53%, a contrast of 6 points.", "The absorption of a small sphere of it in water has no strong, clear peak between 0.5 and 5 eV, but rises to 38 μm² per μm³ by 5 eV. The sphere's plasmon needs ε₁ near −3.5 and a small ε₂.", "From 0.75 eV to 2.25 eV, ε₁ is negative for one polarisation and positive for another, and that is the widest of several such stretches. But to count as hyperbolic it has to be larger in size than ε₂ in both, and no such range is 0.05 eV wide. Within that stretch it comes nearest at 1.20 eV, where ε is −12 + 29i at 17° from c and 7.9 + 20i at 12° from a.", "The remaining notes are on the crystal's structure and ground state.", "The crystal lies 31 meV per atom above another structure of this formula, one built by analogy with a form of PrNi₂Sb₂, in space group P4/nmm."]}, "run_times": {"this_property": ["r²SCAN single point with independent-particle optics (5 atoms, 600 k-points, 92 bands, k·p interpolation between the k-points): 1.9 min on 4 vCPUs (Intel Xeon)."]}}